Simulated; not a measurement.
{"formula": "BaAc2MnS5", "space_group": "I4/mcm", "property": "magnetic ordering temperature, exchange couplings and magnons", "method": {"name": "r²SCAN+rVV10 fit to collinear orders' energies, with a classical Monte Carlo", "program": "The DFT code and UppASD 6.0.2", "known_error": "On insulators in our tests, it came within a quarter of the measured ordering temperature for 8 of 17, and was mostly too high."}, "notes": ["The couplings are from the energies of collinear orders, with the relaxed crystal held. 11 runs were made, in cells of up to 36 atoms. The k-meshes have 15 to 27 points.", "The magnons are from linear spin-wave theory without anisotropy.", "The Curie–Weiss temperature is much rougher than an ordering temperature, and can have the wrong sign where couplings compete.", "A coupling's neighbours are the number of such pairs that an atom of its first site has, on average.", "With the same couplings, quantum spins S would have mean-field and Curie–Weiss temperatures (S + 1)/S times as large as these classical ones.", "For Cr, Mn, Fe and Ni, r²SCAN's couplings are about 1.2 to 2.2 times too strong (judging by Alaei et al., arXiv:2504.15764). Classical spins order too low, which partly hides that in the temperature.", "The values leave out spin–orbit coupling.", "The remaining notes are on the crystal's structure and ground state.", "Without a U, the gap in r²SCAN+rVV10 of a compound with moments on an open d shell can be several times too narrow.", "r²SCAN+rVV10 can choose the wrong magnetic order, or give one to a crystal that really has none."], "caution": "Some of these results are doubtful; see the notes after them.", "structure": {"cell": {"a": 8.201, "c": 13.841}, "sites": [["Ba", "4a", 0, 0, 0.25], ["Mn", "4b", 0, 0.5, 0.25], ["Ac", "8h", 0.1616, 0.6616, 0], ["S", "4c", 0, 0, 0], ["S", "16l", 0.1515, 0.6515, 0.3612]], "relaxed_in": "r²SCAN+rVV10", "starting_structure": "a guess, made by putting other elements into another crystal's structure, and relaxing or resizing it with learned potentials"}, "values": {"neel_temperature_K": 60, "mean_field_temperature_K": 88, "curie_weiss_temperature_K": -88, "model_keeps_the_order": true, "magnon_bandwidth_meV": 9.1, "fastest_magnon_speed_km_per_s": 7.1, "slowest_magnon_speed_km_per_s": 3.8, "mean_spins_with_what_they_induce_μB": {"Mn": 5.0}, "chief_couplings": [{"pair": "Mn–Mn", "distance_Å": 5.8, "neighbours": 4, "spins": "opposed", "J_meV": -2.54}, {"pair": "Mn–Mn", "distance_Å": 6.92, "neighbours": 2, "spins": "opposed", "J_meV": -6.32}]}, "ground_state": {"method": "r²SCAN+rVV10", "program": "dft", "energy_above_hull_meV_per_atom": 0, "magnetic_order": "antiferromagnetic"}, "notes_on_the_results": {"notes": ["They are fitted to E = −Σ J e·e over pairs of unit vectors, so a positive J favours parallel spins. There are 4 couplings, out to 9.0 Å, which take in those of longer bonds. Of the couplings, 2 are too small to tell from none, and taken as none. The fit misses the energies by 0.79 meV per spin, where those energies span 23 meV per spin. So large a misfit could hide weak couplings that matter, so the results are rough.", "All of one atom's couplings add up to: Mn +22.8 meV. In such a sum each counts as positive where it favours this order. In the model, parallel spins lie 23 meV per spin above this order, with the structure held.", "In the model this order is stable against every small turn, so no spiral, canting or other order lies lower."]}, "run_times": {"this_property": ["r²SCAN+rVV10 single point, 2 runs (18 atoms, 3×3×3 k-mesh, spin-polarised): 61 to 68 s each on 4 vCPUs (AMD EPYC).", "r²SCAN+rVV10 single point, 9 runs (36 atoms, spin-polarised): from 32 s (16 k-points) to 78 s (15 k-points) on 16 vCPUs, summing to 7.4 min.", "UppASD, classical Heisenberg Monte Carlo temperature scan with the model's ground state and spin waves (2 spins and 6 couplings per cell, supercells of some thousands of spins): 38 s on 16 vCPUs (AMD EPYC).", "Together these used 2.3 vCPU-hours."]}}